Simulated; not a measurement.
{"formula": "YZnAsO", "space_group": "P4/nmm", "property": "point defect", "of": {"defect": "O vacancy"}, "method": {"name": "HSE06 supercell at one k-point, with the atoms held where r²SCAN left them after a search in PBEsol, and corrected for its size", "program": "VASP 6.6.1, with our DFT code for the band gap and the permittivities, and pydefect 0.10.1 for the correction", "known_error": "Seven anion vacancies' levels were 0.5 eV from measured ones on average."}, "notes": ["Charges from +2 to 0 were calculated, in a supercell of 64 atoms whose images lie 11.1 Å apart. There, at one mean-value k-point, away from Γ, VASP relaxed six defect structures with PBEsol, and then, with r²SCAN, the best at each charge that the defect held. A relaxation stops, often at its first step in the second functional, once it is predicted to gain under 4 meV more in the first or 8 meV in the second, and that gain is counted. One that runs out of steps may have up to 50 meV left. The size correction (after Kumagai and Oba) uses a static permittivity of 18 to 29 by axis.", "The remaining notes are on the crystal's structure and ground state.", "The gap in r²SCAN is typically 20 to 30% too narrow, by our tests."], "caution": "Some of these results are doubtful; see the notes after them.", "values": {"host_band_gap_eV": 1.79, "stable_charges": [2, 1, 0], "further_charges_may_be_stable": true, "transition_levels": [{"charges": "+2/+1", "above_valence_band_eV": 0.37, "below_conduction_band_eV": 1.43}, {"charges": "+1/0", "above_valence_band_eV": 1.09, "below_conduction_band_eV": 0.71}]}, "structure": {"origin_choice": 2, "cell": {"a": 3.938, "c": 8.88}, "sites": [["Y", "2c", 0.25, 0.25, 0.3783], ["Zn", "2a", 0.75, 0.25, 0], ["As", "2c", 0.25, 0.25, 0.8197], ["O", "2b", 0.75, 0.25, 0.5]], "relaxed_in": "r²SCAN", "starting_structure": "a calculated one from the Materials Project"}, "ground_state": {"method": "r²SCAN", "program": "our DFT code", "energy_above_hull_meV_per_atom": 0, "magnetic_order": "none"}, "notes_on_the_results": {"notes": ["VASP then ran HSE06 on three of the defect's structures and on the perfect cell, with the atoms held. Those are the states that were stable in r²SCAN or might become so, and the hybrid hasn't tested any other charge. The valence-band top is the perfect cell's highest level, moved by r²SCAN's step from its k-point to the true top, and the gap of 1.8 eV is HSE06's by our DFT code.", "As the Fermi level rises through the gap, the defect's charge goes from +2 to +1, then 0. (+2/+1) lies 0.37 eV above the valence-band top and 1.43 eV below the conduction-band bottom. (+1/0) lies 1.09 eV above the valence-band top and 0.71 eV below the conduction-band bottom. No negative state was found to be stable in the gap.", "Counting from the valence-band top, the study from r²SCAN's energies, in the same gap, has (+2/+1) at 0.33 eV; (+1/0) at 1.10 eV.", "At a charge of +2, its 4 nearest Y (at first 2.25 Å away) move about 0.25 Å outwards. At a charge of +1, with one unpaired electron and 82% of the atoms' spin on four Y, its 4 nearest Y (at first 2.25 Å away) move about 0.1 Å outwards. At a charge of 0, its 4 nearest Y (at first 2.25 Å away) move by under 0.05 Å on average.", "No run was made at a negative charge, since the search stops where PBEsol shows no level of the defect's own for more electrons, so such a state isn't ruled out."]}, "run_times": {"this_property": ["Our DFT code, r²SCAN single point (8 atoms, 64 k-points): 6 s on 4 vCPUs (AMD EPYC).", "Our DFT code, HSE06 single point with band energies (8 atoms, 64 k-points, bands at 1 k-point): 26 s on 16 vCPUs (AMD EPYC).", "Our DFT code, r²SCAN single point with band energies (8 atoms, 128 k-points, bands at 4 k-points): 5 s on 4 vCPUs (AMD EPYC).", "Our DFT code, r²SCAN DFPT Γ-point phonons, permittivity and Born charges with their ground state (8 atoms, 100 k-points, 500-point k-mesh for the density and further k-points of its own for the field's response): 59 s on 16 vCPUs (AMD EPYC).", "pydefect, finite-size charge corrections, 8 runs: 2 to 3 s each on 4 vCPUs, summing to 18 s.", "Its runs, timed or not, include those on the perfect crystal, and the semilocal search for the defect's structures."]}}